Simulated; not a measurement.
{"formula": "Mo6GaGe", "space_group": "Pm-3", "property": "electric field gradients and quadrupole couplings", "method": {"name": "r²SCAN", "program": "dft", "known_error": "In our tests on 74 crystals, 83 quadrupole couplings of various elements lay typically 10% from the measured ones, and within 25% four times in five, though small ones can be far off."}, "notes": ["The gradients are for atoms at rest. Vzz is the tensor's principal value of largest size. A coupling is the size of eQVzz/h, for the isotope's tabulated quadrupole moment Q (Stone, IAEA, INDC(NDS)-0833, 2021)."], "values": {"sites": {"Mo": {"Vzz_1e21_V_per_m2": 5.55, "asymmetry": 0.59, "Vzz_axis": "along ⟨100⟩ (towards a neighbouring Mo)", "isotope": "95Mo", "quadrupole_coupling_size_MHz": 2.95, "highest_NQR_line_MHz": 0.836}, "Ga": {"Vzz_1e21_V_per_m2": 0.0}, "Ge": {"Vzz_1e21_V_per_m2": 0.0}}}, "structure": {"cell": {"a": 4.937}, "sites": [["Mo", "6f", 0.2502, 0, 0.5], ["Ga", "1a", 0, 0, 0], ["Ge", "1b", 0.5, 0.5, 0.5]], "relaxed_in": "r²SCAN", "starting_structure": "a calculated one from the Open Quantum Materials Database"}, "ground_state": {"method": "r²SCAN", "program": "dft", "energy_above_hull_meV_per_atom": 0, "magnetic_order": "none"}, "notes_on_the_results": {"notes": ["By Löwdin's projections, Mo's d orbitals hold 5.33 electrons, and dxy + dx²−y² − (dxz + dyz)/2 − dz² is +0.02, with z along the axis of Vzz. These counts move charge from anions to cations, so they compare only between sites with like neighbours, and to about 0.03 electron. A positive imbalance makes Vzz more positive, but uneven p orbitals, which aren't counted, often outweigh it."]}, "run_times": {"this_property": ["r²SCAN single point with electric field gradients (8 atoms, 3,456 k-points): 9 s on 16 vCPUs (Intel Xeon).", "r²SCAN single point with electric field gradients (8 atoms, 1,458 k-points): 19 s on 4 vCPUs (AMD EPYC).", "r²SCAN single point (8 atoms, 686 k-points): 12 s on 4 vCPUs (AMD EPYC).", "Together these used 4.5 vCPU-minutes."]}}